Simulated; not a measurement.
{"formula": "Pb2CdBr6", "space_group": "P-3", "property": "lattice thermal conductivity", "of": {"temperature_K": 600}, "method": {"name": "the phonons' Boltzmann equation with three-phonon, four-phonon and isotope scattering, and wave-like tunnelling between branches, on forces from r²SCAN+rVV10", "program": "The DFT code, phono3py 4.13 and FourPhonon 1.3, with our own scripts for the force constants", "known_error": "In our tests near 300 K, some in PBEsol, crystals that were too anharmonic for this method or had imaginary modes came out at 0.3 to 4 times the measured value."}, "notes": ["The crystal is taken as perfectly ordered, and any mixing of its elements on one kind of site, as in a solid solution, would usually lower the conductivity, and greatly if their masses differ widely.", "Wavevectors q are in the reciprocal axes of the conventional cell.", "The vibrations are calculated without spin–orbit coupling, which can shift them with such heavy atoms.", "The remaining notes are on the crystal's structure and ground state.", "Without spin–orbit coupling, the gap in r²SCAN+rVV10 of a halide of Tl or Pb is typically about 10% too narrow.", "With spin–orbit coupling a gap in r²SCAN+rVV10 is usually too narrow, so it needn't be nearer the real one than the gap without."], "caution": "Some of these results are doubtful; see the notes after them.", "structure": {"cell": {"a": 7.454, "c": 5.845}, "sites": [["Pb", "2d", "1/3", "2/3", 0.0929], ["Cd", "1a", 0, 0, 0], ["Br", "6g", 0.0723, 0.3475, 0.7465]], "relaxed_in": "r²SCAN+rVV10", "starting_structure": "a calculated one, made by putting other elements into a structure from the Materials Project or the Crystallography Open Database and relaxing it with the learned potential PET-OMat"}, "values": {"conductivity_W_per_m_K": null}, "ground_state": {"method": "r²SCAN+rVV10", "program": "dft", "energy_above_hull_meV_per_atom": 28, "magnetic_order": "none"}, "notes_on_the_results": {"notes": ["The conductivity isn't settled, since in displacements as large as thermal motion's at 600 K the cubic forces are 35.2% of the harmonic ones, and we trust force constants of the lattice at rest only up to 30%. The fitted force constants give no imaginary phonon.", "Its phonons' widths are on average 14.8% of their frequencies, where we trust this perturbation theory only up to 8%. Much of the heat would pass by tunnelling between modes, which this method overestimates in a crystal of weakly bound layers, chains or molecules. The solution itself came to 0.43 W/(m K), as a mean over directions. That and the figures below may be far off, and count as no values. In our tests, crystals that were too anharmonic mostly came out at 0.4 to 0.9 times their measured conductivities, but CuI at 4 times. The force constants were fitted to the forces in 158 randomly displaced supercells, with Born charges found by perturbation theory with r²SCAN.", "By direction, the solution came to 0.53 W/(m K) in the plane of a and b, and 0.24 along c. The lowest isn't settled, since much of it is tunnelling between modes, which this method overestimates across weakly bound layers or chains.", "The heat capacity is 1.32 MJ/(m³ K). In displacements as large as classical thermal motion's, the cubic forces are 35% of the harmonic ones. The strongest bonds set that figure, which says little of a loosely held atom. Over all the modes, most of which carry little heat, the phonons' widths are on average 14.8% of their frequencies. Four-phonon collisions make 18% of the scattering of those that carry the heat.", "Half of the heat is carried by phonons below 20 cm⁻¹, and nine tenths below 56, in a spectrum that reaches 158. Half is carried by free paths of over 5.9 nm, in modes that hold 1.3% of the heat capacity. Half is carried by phonons that are faster than 1.1 km/s, and half by those that live longer than 4.7 ps. These medians follow whichever modes still carry the heat, so more scattering can raise them.", "By frequency, in steps of 10 cm⁻¹ from zero, the shares of the heat are 17, 34, 22, 8, 6, 3, 1, 1, 2 and 2%, with 4% above 100. By branch, counted from the lowest at each wavevector, the first 6 carry 23, 29, 25, 2, 3 and 5%, and the other 21 together 13%.", "These are the 8 modes with the largest shares of the heat on this mesh of 1,053 wavevectors, each with its number of equivalent wavevectors, its frequency, speed and lifetime, and their joint share: branch 3 at q = (1/9, 0, 0), ×6, 15 cm⁻¹, 2.5 km/s, 13 ps, 5.5%; branch 2 at q = (0, 1/9, 1/13), ×6, 9 cm⁻¹, 1.6 km/s, 22 ps, 3.1%; branch 2 at q = (1/9, 0, 0), ×6, 9 cm⁻¹, 1.5 km/s, 19 ps, 2.9%; branch 3 at q = (0, 1/9, 1/13), ×6, 17 cm⁻¹, 2.4 km/s, 8.4 ps, 2.6%; branch 3 at q = (1/9, 0, 1/13), ×6, 16 cm⁻¹, 2.4 km/s, 8.3 ps, 2.6%; branch 2 at q = (1/9, 0, 1/13), ×6, 9 cm⁻¹, 1.6 km/s, 18 ps, 2.5%; branch 1 at q = (1/9, 0, 0), ×6, 5 cm⁻¹, 0.91 km/s, 32 ps, 1.7%; branch 1 at q = (1/9, 0, 1/13), ×6, 7 cm⁻¹, 1.1 km/s, 22 ps, 1.3%. The modes nearest Γ also stand for the longer waves that the mesh misses, so their shares, and those of the lowest frequencies, depend on the mesh. The four-phonon rates are sampled at random, so the lifetime and share of a mode that is scattered mostly that way can be far off.", "It would be 14% higher without four-phonon scattering, the same with one isotope of each element, and 1% lower by relaxation times, which treat every collision as resisting the flow. Tunnelling between modes gives 42% of it, or 0.18 W/(m K), which is left out of the shares of the heat above. Our own correction for the longest sound waves, which phono3py's mesh samples poorly, gives 6% of the conductivity. In grains of 100 nm, whose walls scatter every phonon, it is 0.41 W/(m K), or 95% as much. That includes 0.18 W/(m K) of tunnelling, which was calculated again with the walls' scattering added to the modes' widths. Of the heat in those grains, tunnelling aside, half is carried below 22 cm⁻¹ and nine tenths below 67, and the lowest three branches carry 74%. Tunnelling isn't calculated again for the mean values without four-phonon scattering and with one isotope of each element, but is held at 0.18 W/(m K).", "By the fitted force constants, the lowest optical mode at Γ is 37 cm⁻¹, moving the atoms mostly along c, with 80% of its kinetic energy on Pb and 20% on Br; and the lowest mode of the waves that double the cell, at A, is 19 cm⁻¹, moving the atoms mostly perpendicular to c, with 50% of its kinetic energy on Pb, 37% on Br and 13% on Cd. Under 40 cm⁻¹ the fit can be off by tens of cm⁻¹, and can hide a weak instability. A mode can be low because its atoms are heavy, so these shares needn't show which atom is held most loosely.", "At 600 K its phonons are strongly damped. Heat then also shifts their frequencies, which is left out, and can change the value by a third or more.", "A separate calculation of its harmonic spectrum, by frozen waves, found no imaginary mode at its own wavevectors.", "The remaining notes are on the crystal's structure and ground state.", "The crystal's relaxation moved far from the starting structure."]}, "run_times": {"this_property": ["Drawing of randomly displaced supercells: 1 s on 4 vCPUs (AMD EPYC).", "r²SCAN+rVV10 single point, 90 runs: from 13 s (27 atoms, 3 k-points) to 44 s (36 atoms, 4 k-points) on 4 vCPUs (Intel Xeon), summing to 39 min.", "r²SCAN+rVV10 single point, 72 runs: from 7 s (45 atoms, 6 k-points) to 38 s (45 atoms, 2×2×2 k-mesh) on 16 vCPUs, summing to 14 min.", "r²SCAN DFPT permittivity and Born charges with their ground state (9 atoms, 36 k-points, further k-points of its own for the field's response): 12 s on 16 vCPUs (Intel Xeon).", "phono3py and FourPhonon, phonon Boltzmann transport with three-phonon scattering and randomly sampled four-phonon processes, after a fit of force constants to given forces (9 atoms, 1,053 three-phonon q-points): 3.8 min on 16 vCPUs (AMD EPYC).", "Together these used 7.5 vCPU-hours."]}}